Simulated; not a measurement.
{"material": "amorphous SiO₂/largely crystalline HfO₂ with an oxide layer of 75% Gd and 25% In", "family": "dipole layers between amorphous silica and largely crystalline hafnia", "design": {"dopant": "Gd", "codopant": "In", "share": 25}, "added_cations_1e14_per_cm2": {"Gd": 5.44, "In": 1.81}, "method": "Learned potentials made this structure. NEP89 quenched the two films, and PET-MAD relaxed them, and then, with every mass set to 25 u, melted the middle of the stack at 5000 K, held it at 3200 K for 4.5 ps, cooled it to 1400 K in 9 ps and then to 100 K, and relaxed it. r²SCAN in VASP at 420 eV (PAW, Γ point, dipole correction) then relaxed it for up to 12 steps, towards 0.12 eV/Å. Atoms tagged 0 stayed where the potentials put them, and those tagged 2 moved as one body. A threshold shift is the vacuum step of a blank, which is the same stack with a layer of HfO₂, less this stack's. The learned potential is poor for open 4f shells, so it melted Y in place of Gd, and only the DFT relaxation tells the two apart. There Gd is trivalent, with its 4f electrons held in the core, so their levels are left out of the gap. Our DFT code has no PAW file of Eu, Gd or Yb with 4f in the core, so VASP calculated these cells. The undoped ones are our DFT code's.", "check_against_measurements": "This method missed its check: for six elements, differences between mean shifts were 0.32 V off, where 0.25 was allowed and predicting no change gives 0.44. That supports a large change's direction, and not its size. The other quantities are unchecked. Measured with Gd alone, in other stacks: about −0.35 V from a cap of unknown dose, though +0.11 V without the gate's silicon overlayer (Caraveo-Frescas et al., Applied Physics Letters, 2012). No measured shift was compared for In.", "limits": "There is no silicon channel, gate metal or fixed charge, and the layer was put at the interface by hand. The potentials have no explicit long-range electrostatics. PET-MAD's energies favour large dipoles more than r²SCAN's do, so it probably exaggerates differences between layers. The slab's free faces can set its gap. The melt's height is fixed by an assumed volume for each oxide, which the added thickness mostly repeats.", "note": "This is one small glass. Its step scatters from glass to glass by 0.6 to 1.2 V, depending on the layer, so only the mean of many is a prediction. A state's shares are of its weight inside VASP's PAW spheres, and another division would give other shares.", "zero_of_the_shifts": "The blank only adds HfO₂ to HfO₂, which should shift nothing, yet its vacuum step lies 0.26 ± 0.05 V from that of the stack with no layer, for an unknown cause. So the zero of these shifts is unsure by about that much, and those from the blank were mostly more negative than the measured ones.", "threshold_shift_of_all_cells_V": {"mean": -0.324, "standard_error": 0.075, "cells": 127, "mean_from_the_stack_with_no_layer": -0.064}, "r2SCAN": {"vacuum_step_hafnia_less_silica_eV": -1.357, "slab_gap_eV": 3.954, "highest_filled_state_shares": {"O": 0.92, "Si": 0.0, "Hf": 0.07, "Gd": 0.0, "In": 0.01}, "lowest_empty_state_shares": {"O": 0.36, "Si": 0.02, "Hf": 0.07, "Gd": 0.08, "In": 0.46}, "threshold_shift_V": 0.341, "largest_force_left_eV_per_angstrom": 0.114, "dopants": {"Gd": {"effective_coordination_number": 5.47, "oxygen_bond_angstrom": 2.295, "share_of_its_oxygens_on_Si": 0.52, "share_of_its_oxygens_on_Hf": 0.44}, "In": {"effective_coordination_number": 5.08, "oxygen_bond_angstrom": 2.15, "share_of_its_oxygens_on_Si": 0.18, "share_of_its_oxygens_on_Hf": 0.64}}, "Si_O_Si_bridges": 42, "oxygens_on_one_Si": 12, "O_O_bonds": 0}, "structure_from_the_learned_potentials": {"cell_angstrom": [10.5, 10.5, 29.0], "elements": "O Si O O O Si Si Si Si O O Si O O O O Si O O O O O O Si O Si O O O O O Si O O O O Si O O Si O O Si O Si Si O O O Si Si Si Si O Si Si O Si O O O Si Si O O O O O O O O O O Hf O O O Hf Hf Hf O O O Hf O O O O Hf Hf Hf Hf O Hf Hf O O O O O Hf Hf O O O Hf Hf Hf O O O O O O O Hf O O O O O O O Hf O O Hf Hf Hf O O Hf O O O O Hf O O O O O O Hf O O O O Gd O O Gd O Gd Gd O In Gd In Gd O O O O", "tags": "10011101111111000001100011010111011110101011100001010001110100000111000122221112212121111111212211222121222122221112111221121212211122112211221211111111111111111111", "positions_angstrom": [[4.34, 8.516, 11.577], [4.524, 10.298, 5.709], [1.972, 4.996, 6.255], [3.526, 10.397, 9.947], [1.912, 5.394, 10.429], [3.384, 3.805, 12.513], [3.104, 3.962, 6.825], [9.52, 6.126, 13.399], [6.498, 0.477, 12.9], [8.879, 6.547, 9.796], [6.569, 7.344, 10.93], [9.142, 8.042, 15.419], [1.941, 3.062, 12.758], [7.234, 4.808, 10.656], [4.598, 0.019, 7.347], [3.506, 0.895, 5.045], [0.924, 6.164, 6.72], [7.426, 4.479, 6.102], [9.435, 8.549, 8.419], [6.626, 9.877, 14.089], [7.624, 0.448, 11.771], [1.912, 10.171, 6.65], [0.801, 6.593, 8.289], [9.848, 1.529, 6.053], [0.183, 5.542, 12.38], [7.774, 6.306, 10.929], [3.828, 8.836, 5.484], [5.785, 3.929, 15.246], [4.62, 3.964, 6.158], [10.082, 7.522, 14.128], [4.335, 6.349, 9.956], [10.158, 7.346, 9.214], [3.237, 8.404, 8.003], [3.552, 5.142, 13.35], [8.92, 1.308, 19.949], [0.477, 7.633, 10.585], [3.808, 10.076, 11.57], [7.57, 10.186, 7.302], [3.15, 5.22, 17.859], [2.565, 8.672, 6.529], [7.433, 2.382, 9.779], [9.697, 3.078, 6.459], [5.474, 2.538, 14.515], [5.078, 0.438, 12.123], [5.109, 7.696, 10.401], [2.15, 1.126, 5.928], [9.974, 0.565, 7.366], [9.91, 5.659, 6.336], [6.497, 2.114, 6.689], [3.395, 5.034, 9.851], [7.138, 0.727, 6.118], [8.392, 1.386, 10.681], [8.919, 4.444, 6.808], [8.658, 4.427, 8.426], [4.135, 9.626, 8.631], [7.364, 3.927, 9.307], [5.384, 8.757, 9.204], [1.25, 6.463, 11.434], [6.092, 4.233, 8.304], [2.579, 10.332, 12.595], [2.488, 2.455, 6.824], [8.942, 10.105, 8.184], [6.124, 3.7, 6.761], [1.508, 7.546, 6.046], [8.492, 1.073, 5.274], [8.299, 6.502, 12.436], [8.896, 0.248, 9.647], [9.479, 2.264, 11.451], [3.309, 4.565, 8.29], [6.03, 0.002, 5.173], [0.724, 1.404, 5.196], [3.868, 3.895, 10.944], [3.662, 2.749, 22.137], [5.413, 3.866, 22.418], [0.166, 5.276, 21.936], [5.406, 5.236, 23.887], [0.528, 7.201, 19.135], [7.303, 0.028, 19.834], [7.114, 5.338, 19.683], [7.165, 1.282, 23.528], [7.163, 0.026, 21.946], [7.447, 9.333, 18.211], [1.912, 10.486, 23.9], [3.283, 9.375, 16.727], [7.16, 8.0, 22.128], [5.528, 9.355, 20.109], [6.805, 1.44, 18.502], [0.124, 1.91, 17.902], [10.299, 0.614, 16.298], [1.693, 6.594, 17.599], [10.497, 5.336, 19.875], [3.229, 0.824, 19.937], [3.651, 5.276, 21.936], [8.559, 2.549, 18.385], [8.916, 3.864, 22.421], [8.909, 5.239, 23.888], [8.973, 9.286, 20.308], [3.614, 2.792, 19.084], [8.918, 10.487, 23.898], [5.413, 10.487, 23.901], [5.41, 9.117, 22.428], [3.828, 4.705, 19.749], [3.66, 0.025, 21.944], [0.282, 1.693, 14.647], [0.165, 2.749, 22.139], [3.656, 6.528, 23.522], [1.913, 3.867, 22.424], [0.207, 0.228, 19.789], [0.164, 0.027, 21.94], [0.159, 8.001, 22.131], [5.416, 2.429, 23.947], [1.905, 7.68, 23.951], [8.923, 3.988, 20.136], [2.104, 7.027, 15.738], [5.618, 3.957, 20.347], [3.664, 1.28, 23.528], [7.511, 4.244, 17.971], [8.777, 6.529, 20.001], [3.336, 0.306, 18.058], [1.916, 2.429, 23.955], [5.411, 7.677, 23.95], [7.691, 7.405, 15.12], [9.137, 4.907, 14.379], [7.158, 6.53, 23.517], [3.347, 7.906, 18.07], [7.156, 5.275, 21.932], [5.536, 8.03, 18.522], [8.911, 9.117, 22.424], [0.165, 1.278, 23.528], [1.653, 10.21, 15.723], [1.929, 9.686, 20.294], [9.078, 8.021, 18.61], [7.167, 2.75, 22.134], [8.906, 7.679, 23.948], [7.208, 6.856, 18.105], [1.862, 4.5, 20.318], [1.909, 9.117, 22.425], [3.658, 8.0, 22.137], [3.803, 8.975, 14.752], [8.514, 1.673, 16.526], [1.91, 5.237, 23.898], [8.914, 2.43, 23.954], [1.528, 1.709, 20.052], [0.159, 6.531, 23.521], [5.338, 9.188, 16.809], [10.302, 9.76, 18.043], [4.296, 2.695, 13.373], [5.218, 6.315, 19.567], [6.756, 0.382, 16.392], [2.175, 7.218, 12.435], [4.92, 1.37, 15.494], [3.687, 5.121, 15.473], [5.35, 6.471, 15.898], [2.533, 1.516, 14.412], [10.296, 3.182, 13.138], [0.537, 4.824, 17.97], [5.692, 8.176, 14.807], [1.866, 8.54, 13.936], [1.901, 3.119, 17.864], [7.265, 5.401, 16.078], [6.753, 1.906, 13.716], [2.558, 3.185, 15.888], [9.082, 9.645, 15.533], [9.742, 7.323, 16.752]]}, "structure_after_r2SCAN": {"cell_angstrom": [10.5, 10.5, 29.0], "elements": "O Si O O O Si Si Si Si O O Si O O O O Si O O O O O O Si O Si O O O O O Si O O O O Si O O Si O O Si O Si Si O O O Si Si Si Si O Si Si O Si O O O Si Si O O O O O O O O O O Hf O O O Hf Hf Hf O O O Hf O O O O Hf Hf Hf Hf O Hf Hf O O O O O Hf Hf O O O Hf Hf Hf O O O O O O O Hf O O O O O O O Hf O O Hf Hf Hf O O Hf O O O O Hf O O O O O O Hf O O O O Gd O O Gd O Gd Gd O In Gd In Gd O O O O", "tags": "10011101111111000001100011010111011110101011100001010001110100000111000122221112212121111111212211222121222122221112111221121212211122112211221211111111111111111111", "positions_angstrom": [[4.464, 8.59, 11.569], [4.524, 10.298, 5.709], [1.972, 4.996, 6.255], [3.577, 10.434, 9.936], [2.022, 5.463, 10.418], [3.581, 3.922, 12.425], [3.104, 3.962, 6.825], [9.658, 6.217, 13.347], [6.624, 0.549, 12.824], [8.962, 6.537, 9.834], [6.652, 7.379, 10.917], [9.311, 8.213, 15.291], [2.147, 3.184, 12.704], [7.248, 4.826, 10.647], [4.598, 0.019, 7.347], [3.506, 0.895, 5.045], [0.924, 6.164, 6.72], [7.426, 4.479, 6.102], [9.435, 8.549, 8.419], [6.785, 9.978, 14.018], [7.719, 0.44, 11.686], [1.912, 10.171, 6.65], [0.801, 6.593, 8.289], [9.848, 1.529, 6.053], [0.3, 5.639, 12.315], [7.827, 6.307, 10.934], [3.828, 8.836, 5.484], [6.072, 4.045, 15.127], [4.62, 3.964, 6.158], [10.217, 7.645, 13.994], [4.417, 6.403, 9.913], [10.194, 7.375, 9.218], [3.237, 8.404, 8.003], [3.79, 5.297, 13.189], [9.275, 1.452, 19.821], [0.562, 7.711, 10.544], [3.913, 10.144, 11.543], [7.57, 10.186, 7.302], [3.532, 5.346, 17.757], [2.565, 8.672, 6.529], [7.481, 2.392, 9.777], [9.697, 3.078, 6.459], [5.722, 2.665, 14.405], [5.167, 0.533, 12.104], [5.192, 7.735, 10.388], [2.15, 1.126, 5.928], [9.974, 0.565, 7.366], [9.91, 5.659, 6.336], [6.497, 2.114, 6.689], [3.483, 5.082, 9.81], [7.138, 0.727, 6.118], [8.49, 1.417, 10.644], [8.919, 4.444, 6.808], [8.658, 4.427, 8.426], [4.135, 9.626, 8.631], [7.368, 3.931, 9.305], [5.416, 8.778, 9.168], [1.366, 6.561, 11.39], [6.092, 4.233, 8.304], [2.679, 10.417, 12.543], [2.488, 2.455, 6.824], [8.942, 10.105, 8.184], [6.124, 3.7, 6.761], [1.508, 7.546, 6.046], [8.492, 1.073, 5.274], [8.36, 6.469, 12.442], [8.984, 0.272, 9.627], [9.581, 2.289, 11.413], [3.309, 4.565, 8.29], [6.03, 0.002, 5.173], [0.724, 1.404, 5.196], [4.014, 3.933, 10.849], [4.056, 2.944, 21.978], [5.806, 4.061, 22.26], [0.559, 5.471, 21.778], [5.799, 5.432, 23.728], [0.858, 7.347, 18.972], [7.671, 0.17, 19.697], [7.467, 5.517, 19.56], [7.559, 1.478, 23.369], [7.557, 0.221, 21.787], [7.772, 9.478, 18.078], [2.305, 10.682, 23.741], [3.574, 9.517, 16.644], [7.553, 8.195, 21.97], [5.891, 9.517, 19.983], [7.138, 1.591, 18.418], [0.404, 2.033, 17.796], [10.561, 0.746, 16.218], [2.095, 6.715, 17.526], [10.852, 5.501, 19.74], [3.62, 0.995, 19.793], [4.044, 5.472, 21.778], [8.869, 2.697, 18.285], [9.31, 4.06, 22.262], [9.303, 5.434, 23.73], [9.343, 9.444, 20.166], [4.036, 2.923, 18.993], [9.311, 10.682, 23.739], [5.806, 10.682, 23.742], [5.804, 9.312, 22.27], [4.211, 4.842, 19.614], [4.053, 0.22, 21.786], [0.542, 1.77, 14.556], [0.558, 2.945, 21.98], [4.05, 6.723, 23.363], [2.307, 4.062, 22.266], [0.563, 0.402, 19.635], [0.558, 0.222, 21.782], [0.552, 8.196, 21.973], [5.81, 2.625, 23.789], [2.299, 7.875, 23.793], [9.304, 4.151, 20.007], [2.36, 7.116, 15.653], [6.014, 4.138, 20.214], [4.058, 1.475, 23.369], [7.845, 4.394, 17.888], [9.144, 6.678, 19.858], [3.738, 0.454, 17.938], [2.309, 2.624, 23.796], [5.804, 7.872, 23.791], [7.864, 7.581, 15.005], [9.359, 5.03, 14.391], [7.551, 6.725, 23.358], [3.665, 8.045, 17.977], [7.549, 5.471, 21.774], [5.872, 8.176, 18.403], [9.304, 9.313, 22.266], [0.558, 1.474, 23.37], [1.914, 10.352, 15.724], [2.295, 9.887, 20.148], [9.411, 8.166, 18.481], [7.56, 2.946, 21.975], [9.3, 7.875, 23.79], [7.53, 7.015, 18.012], [2.244, 4.646, 20.169], [2.302, 9.313, 22.266], [4.052, 8.196, 21.979], [3.985, 9.127, 14.66], [8.805, 1.84, 16.425], [2.303, 5.433, 23.74], [9.308, 2.625, 23.796], [1.9, 1.883, 19.814], [0.552, 6.727, 23.363], [5.616, 9.29, 16.695], [10.604, 9.903, 17.921], [4.521, 2.863, 13.307], [5.558, 6.474, 19.437], [7.05, 0.499, 16.262], [2.3, 7.325, 12.376], [5.176, 1.502, 15.391], [3.947, 5.188, 15.344], [5.584, 6.578, 15.835], [2.799, 1.6, 14.347], [10.474, 3.253, 13.076], [0.905, 4.961, 17.866], [5.852, 8.259, 14.679], [1.974, 8.668, 13.9], [2.22, 3.212, 17.843], [7.552, 5.526, 15.984], [6.956, 1.999, 13.574], [2.822, 3.274, 15.848], [9.341, 9.818, 15.383], [9.923, 7.498, 16.608]]}, "run_times": ["melt and quench of 2 cells with the learned potential PET-MAD, 64 runs (164 atoms): 2,525 to 8,018 s each on 4 vCPUs (AMD EPYC, Intel Xeon).", "r²SCAN relaxation in VASP, 128 runs (164 atoms): 1,011 to 12,956 s each on 16 vCPUs (AMD EPYC, Intel Xeon).", "HSE06 single point in VASP, 4 runs (164 atoms): 1,352 to 2,880 s each on 16 vCPUs (AMD EPYC)."]}